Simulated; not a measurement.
{"formula": "Sr3PdSn3Ge2", "space_group": "P-62m", "property": "plasma frequency and Fermi velocity", "method": {"name": "r²SCAN", "program": "The DFT code and BoltzTraP2 26.3.1", "known_error": "In our tests on 28 metals, its plasma frequencies missed the measured ones by 13% in the median and were mostly too high, most of all in the magnets Fe and FeSn, at 1.7 and 2.6 times the measured."}, "notes": ["BoltzTraP2 interpolated the bands from 209 irreducible k-points. The sums over the Fermi surface are at 300 K, without spin–orbit coupling. The plasma frequency is Drude's, unscreened. All electrons are taken to have one mean free path λ, which isn't calculated. Correlations that make electrons heavier are left out."], "structure": {"cell": {"a": 7.7, "c": 4.589}, "sites": [["Sr", "3f", 0.4107, 0, 0], ["Pd", "1a", 0, 0, 0], ["Sn", "3g", 0.7617, 0, 0.5], ["Ge", "2d", "1/3", "2/3", 0.5]], "relaxed_in": "r²SCAN", "starting_structure": "a calculated one from the Alexandria database"}, "values": {"plasma_frequency_eV": 3.87, "rms_fermi_velocity_1e5_m_per_s": 6.43, "resistivity_times_mean_free_path_1e-16_ohm_m2": 22.7, "lowest_plasma_frequency_eV": 3.33, "highest_plasma_frequency_eV": 4.12, "resistivity_times_mean_free_path_along_best_axis_1e-16_ohm_m2": 20.6, "resistivity_times_mean_free_path_along_worst_axis_1e-16_ohm_m2": 28.5}, "ground_state": {"method": "r²SCAN", "program": "dft", "energy_above_hull_meV_per_atom": 62, "magnetic_order": "none"}, "notes_on_the_results": {"notes": ["The plasma frequency is 4.12 eV in the ab plane and 3.33 along c, with a root mean square of 3.87. On their own k-mesh, these sums have 0.36 states per eV and atom at the Fermi level.", "The resistivity times λ is 20.6 × 10⁻¹⁶ Ω m² in the ab plane and 28.5 along c, with a harmonic mean of 22.7."]}, "run_times": {"this_property": ["r²SCAN single point with band energies (9 atoms, 225 k-points, bands at 42 k-points): 30 s on 4 vCPUs (AMD EPYC).", "r²SCAN single point with band energies, 4 runs (9 atoms, 225 k-points): from 12 s (bands at 96 k-points) to 27 s (bands at 320 k-points) on 16 vCPUs (AMD EPYC), summing to 79 s.", "BoltzTraP2, band interpolation and Boltzmann transport, 3 runs (9 atoms, 7 bands): from 8 s (42 irreducible k-points) to 10 s (209 irreducible k-points) on 4 vCPUs (AMD EPYC), summing to 26 s.", "Together these used 25 vCPU-minutes."]}}